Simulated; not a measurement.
{"formula": "Ti2FeAl3", "space_group": "P6_3/mmc", "property": "magnetocrystalline anisotropy and orbital moments", "method": {"name": "r²SCAN with spin–orbit coupling, in the projected form, by second variation, summed by tetrahedra, without the spins' canting", "program": "dft", "known_error": "On 20 ferromagnetic metals in our tests, given their measured structures and orders, it had the measured easy direction for 16 and the anisotropy constant within a factor of two for 10, but another order can reverse its sign. r²SCAN has no unique form for spins that can tilt. On 60 random magnets with small cells, in the DFT code but with smearing, older PAW data and coarser k-meshes, the spin–orbit part in its multicollinear form, which we trust less, differed from the projected form's by a median of 21%, and had the other sign for 6."}, "notes": ["The anisotropy is for 0 K, and includes the dipolar energy. We haven't tested the orbital moments against measurements.", "The remaining notes are on the crystal's structure and ground state.", "r²SCAN puts the magnetic metals Cr, Fe and Co too low in energy beside many of their compounds, so one that has been made can seem unstable, most of all where that element is among its competing phases.", "A non-collinear magnetic order, of which none was calculated, may be lower.", "r²SCAN can give a metal moments that are too large, or that the real one lacks, and can choose the wrong order."], "caution": "The crystal's structure or ground state is in some doubt; see the notes after the results.", "values": {"anisotropy_constant_MJ_per_m3": -0.45, "anisotropy_energy_meV_per_magnetic_atom": -0.25, "easy_plane_at_right_angles_to": "c", "direction_is_clear_of_the_k_point_error": true, "orbital_moments_μB": {"spins along c": {"Ti": -0.008, "Fe": 0.056}, "spins along a": {"Ti": -0.001, "Fe": 0.06}}}, "structure": {"cell": {"a": 5.073, "c": 8.097}, "sites": [["Ti", "4f", "1/3", "2/3", 0.0587], ["Fe", "2a", 0, 0, 0], ["Al", "6h", 0.8324, 0.6648, 0.25]], "relaxed_in": "r²SCAN", "starting_structure": "a calculated one from the Alexandria database"}, "ground_state": {"method": "r²SCAN", "program": "dft", "energy_above_hull_meV_per_atom": 45, "magnetic_order": "antiferromagnetic"}, "notes_on_the_results": {"notes": ["In the calculated order, spins are opposed in all of the Fe–Fe pairs at 4.05 Å and in 2/3 at 5.07 Å. The real crystal's pattern can be another.", "Spin–orbit coupling is added to the collinear state by second variation. In r²SCAN the spin moments within atomic spheres are Ti ±0.30, Fe ±2.33 μB.", "The spins lie in the plane at right angles to c. Along c they cost 0.252 meV per magnetic atom more, so K = −0.45 MJ/m³, to within about 0.01 from the k-points and how they are summed. The order has less symmetry than the crystal, and this is for the domain whose spins are reversed by the shortest step along [110] and kept by that along a.", "In meV per magnetic atom, the energy along a less that along c is made of −0.269 from spin–orbit coupling in second variation with smearing, +0.013 from removing the smearing and +0.004 from the dipolar fields between the atoms (without a sample's shape). Half the change in each element's spin–orbit energy is Ti −0.043, Fe −0.210, Al −0.014. That splits what two elements cause together equally between them, and would add up to the first part if second order were exact.", "Orbital moments are means over a site's atoms, projected on orthogonalised (Löwdin) atomic orbitals, in second variation, and positive where parallel to the atom's spin.", "The dipolar part is summed over the spin density of the run without spin–orbit coupling. It leaves out each atom's field on itself, taking an atom to be all the points that lie nearest to it. With touching spheres as the atoms, it would be +0.005 meV per magnetic atom, in place of +0.004.", "In its projected form, r²SCAN sees the spin density only along the direction that is being tested, so a tilt of the spins away from that direction has no exchange field. Symmetry lets the spins cant when they lie along some of these directions. The projected form leaves out the energy of that canting, which can exceed the whole anisotropy, and reverse its sign.", "The finest k-mesh has 1,024 points. The directions' energies are summed on it by tetrahedra, which have no smearing but converge more slowly with the k-mesh. The density, the spin and orbital moments and the elements' shares have a Gaussian smearing of 0.1 eV. The PAW data and the cutoff, of 561 eV, are the defaults of the DFT code.", "The remaining notes are on the crystal's structure and ground state.", "In its magnetic order, a distortion strains the crystal by up to 0.3% and shifts atoms by up to 0.02 Å, which is averaged out in the structure that is given."]}, "run_times": {"this_property": ["r²SCAN single point (24 atoms, 128 k-points, spin-polarised): 51 s on 8 vCPUs (Intel Xeon).", "NumPy and SciPy, dipolar sum over the spin density: 14 s on 8 vCPUs (Intel Xeon).", "r²SCAN single point with force-theorem magnetic anisotropy, continued from the converged state (24 atoms, 128 k-points, 1,024-point k-mesh for the non-self-consistent bands, spin-polarised): 12 min on 8 vCPUs (Intel Xeon).", "Together these used 1.7 vCPU-hours."]}}